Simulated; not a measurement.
{"formula": "NaNi(SO4)2", "space_group": "P-3", "property": "altermagnetism and spin splitting", "method": {"name": "r²SCAN+U (U = 2.4 eV on Ni)", "program": "dft", "known_error": "Its classing of a given order agreed with a second analysis for all 137 antiferromagnets in our tests, so it is as sure as the calculated order and structure."}, "notes": ["These values belong to the calculated collinear order, which may well not be the real one, and another order would have others.", "The remaining notes are on the crystal's structure and ground state.", "In our tests on oxides, the gap in r²SCAN with a U missed measured ones by 0.5 eV on average, and was about as often too wide as too narrow.", "r²SCAN+U can choose the wrong magnetic order, or give one to a crystal that really has none."], "caution": "The crystal's structure or ground state is in some doubt; see the notes after the results.", "structure": {"cell": {"a": 4.712, "c": 7.34}, "sites": [["Na", "1a", 0, 0, 0], ["Ni", "1b", 0, 0, 0.5], ["S", "2d", "1/3", "2/3", 0.2689], ["O", "2d", "1/3", "2/3", 0.0707], ["O", "6g", 0.0507, 0.3541, 0.3338]], "relaxed_in": "r²SCAN+U (U = 2.4 eV on Ni)", "starting_structure": "a calculated one from the Alexandria database"}, "values": {"is_altermagnet": false, "largest_spin_moment_within_a_sphere_μB": 1.4}, "ground_state": {"method": "r²SCAN+U", "program": "dft", "energy_above_hull_meV_per_atom": 86, "magnetic_order": "antiferromagnetic"}, "notes_on_the_results": {"notes": ["In the calculated order, spins are opposed in 2/3 of the Ni–Ni pairs at 4.71 Å. The real crystal's pattern can be another.", "It isn't an altermagnet, since a translation takes one spin's atoms to the other's, which makes the two spins' bands the same at every k-point. None of the orders that were searched is one.", "The remaining notes are on the crystal's structure and ground state.", "A distortion to a lower symmetry strains the crystal by up to 2.1% and shifts atoms by up to 0.07 Å, which is averaged out in the structure that is given."]}}